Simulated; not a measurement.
{"formula": "Ca2PbF8", "space_group": "C2/m", "property": "electric field gradients and quadrupole couplings", "method": {"name": "r²SCAN", "program": "dft", "known_error": "In our tests on 74 crystals, 83 quadrupole couplings of various elements lay typically 10% from the measured ones, and within 25% four times in five, though small ones can be far off."}, "notes": ["The gradients are for atoms at rest. Vzz is the tensor's principal value of largest size. A coupling is the size of eQVzz/h, for the isotope's tabulated quadrupole moment Q (Stone, IAEA, INDC(NDS)-0833, 2021). A site's number counts its element's sites in the structure's order.", "Spin–orbit coupling is left out, which can move the gradients at and beside Pb. In our tests it moved some heavy elements' by next to nothing, and Bi's in Bi₂Se₃ by over half.", "We haven't compared a gradient at Pb with measurement, so the known error doesn't cover it.", "The remaining notes are on the crystal's structure and ground state.", "The gap of a halide in r²SCAN is typically 25 to 35% too narrow, by our tests."], "values": {"sites": {"Ca": {"Vzz_1e21_V_per_m2": -1.95, "asymmetry": 0.61, "Vzz_axis": "towards a neighbouring F", "isotope": "43Ca", "quadrupole_coupling_size_MHz": 1.92, "highest_NQR_line_MHz": 0.396}, "Pb": {"Vzz_1e21_V_per_m2": -16.5, "asymmetry": 0.12}, "F1": {"Vzz_1e21_V_per_m2": 15.7, "asymmetry": 0.0}, "F2": {"Vzz_1e21_V_per_m2": 1.85, "asymmetry": 0.63}, "F3": {"Vzz_1e21_V_per_m2": 12.5, "asymmetry": 0.36}}}, "structure": {"cell": {"a": 9.858, "b": 7.436, "c": 4.537, "beta": 108.37}, "sites": [["Ca", "4i", 0.3464, 0, 0.6422], ["Pb", "2a", 0, 0, 0], ["F", "4i", 0.1272, 0, 0.7239], ["F", "4i", 0.4133, 0, 0.1946], ["F", "8j", 0.144, 0.1916, 0.2586]], "relaxed_in": "r²SCAN", "starting_structure": "a calculated one from the Alexandria database"}, "ground_state": {"method": "r²SCAN", "program": "dft", "energy_above_hull_meV_per_atom": 30, "magnetic_order": "none"}, "run_times": {"this_property": ["r²SCAN single point with electric field gradients (11 atoms, 256 k-points): 31 s on 4 vCPUs (Intel Xeon)."]}}